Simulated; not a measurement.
{"formula": "C10H19N2O4P", "space_group": "P2_1", "property": "orbital make-up of the electronic states", "method": {"name": "r²SCAN+rVV10, with Löwdin's projections of the states", "program": "our DFT code", "known_error": "In our tests on 61 crystals, our DFT code and VASP agreed within 0.05 eV on a centre and 1 point on a share nine times in ten, but another choice of orbitals often changes a share by 10 to 60% of itself, and typically moves a centre by 0.1 eV, or by 0.3 for an early metal's d and 0.7 for a metal's p."}, "notes": ["Our DFT code projects the states on free atoms' orbitals, made orthogonal by Löwdin's method, and our own script averages over energy, so counts and shares are approximate.", "A shell's centre is the mean energy of the middle 80% of its filled states, over all its element's atoms, and its marks are the means around their 10% and 90% points. Its count includes its share of the bonds, so a formally empty shell has one too.", "Energies are from the valence-band top, and states are counted down to −12 eV. A shell may have gaps between its marks, so its centre is a mean and needn't be a level. Weight in a distant band can pull a mark far out, and the centre too.", "The shares of the highest filled and the lowest empty state are means over any states that are degenerate with them. Those within 0.3 eV can differ, since a flatter band nearby can outweigh that state.", "The rest of the states lies in shells that aren't named, such as most elements' outer s, or in no orbital, as between the atoms.", "The remaining notes are on the crystal's structure and ground state.", "In a crystal of molecules, the gap in r²SCAN+rVV10 was typically 35 to 45% narrower than by G₀W₀ in our tests."], "caution": "Some of these results are doubtful; see the notes after them.", "values": {"filled_shells": {"C 2p": {"electrons_per_atom": 2.8, "centre_eV": -4.28, "lower_mark_eV": -8.5, "upper_mark_eV": -1.8}, "H 1s": {"electrons_per_atom": 0.7, "centre_eV": -4.73, "lower_mark_eV": -10.6, "upper_mark_eV": -1.8}, "P 3p": {"electrons_per_atom": 1.8, "centre_eV": -6.39, "lower_mark_eV": -9.6, "upper_mark_eV": -2.8}, "O 2p": {"electrons_per_atom": 4.6, "centre_eV": -3.51, "lower_mark_eV": -8.1, "upper_mark_eV": -0.7}, "N 2p": {"electrons_per_atom": 4.1, "centre_eV": -3.89, "lower_mark_eV": -8.7, "upper_mark_eV": -0.1}}, "shares_within_0.3_eV_of_the_valence_band_top_percent": {"N 2p": 63, "C 2p": 12, "O 2p": 12, "H 1s": 8, "P 3p": 2, "the rest": 4}, "shares_within_0.3_eV_of_the_conduction_band_bottom_percent": {"C 2p": 52, "O 2p": 32, "H 1s": 7, "the rest": 8}, "shares_of_the_highest_filled_state_percent": {"N 2p": 57, "O 2p": 19, "C 2p": 12, "H 1s": 7, "P 3p": 1, "the rest": 4}, "shares_of_the_lowest_empty_state_percent": {"C 2p": 55, "O 2p": 34, "H 1s": 4, "P 3p": 1, "the rest": 7}}, "structure": {"cell": {"a": 10.233, "b": 5.968, "c": 10.627, "beta": 103.05}, "sites": [["C", "2a", 0.0003, 0, 0.3547], ["C", "2a", 0.044, 0.2244, 0.31], ["C", "2a", 0.0526, 0.2119, 0.1673], ["C", "2a", 0.0942, 0.4357, 0.1227], ["C", "2a", 0.1766, 0.2994, 0.3957], ["C", "2a", 0.324, 0.7939, 0.6506], ["C", "2a", 0.3915, 0.5702, 0.6931], ["C", "2a", 0.4636, 0.8615, 0.1218], ["C", "2a", 0.4733, 0.5848, 0.8335], ["C", "2a", 0.4772, 0.4921, 0.6017], ["H", "2a", 0.0124, 0.5138, 0.5463], ["H", "2a", 0.033, 0.8504, 0.6866], ["H", "2a", 0.0474, 0.6726, 0.8918], ["H", "2a", 0.0941, 0.4426, 0.707], ["H", "2a", 0.0756, 0.8708, 0.3528], ["H", "2a", 0.1299, 0.8891, 0.1408], ["H", "2a", 0.1723, 0.298, 0.4973], ["H", "2a", 0.2037, 0.4687, 0.3715], ["H", "2a", 0.2366, 0.1514, 0.9359], ["H", "2a", 0.2563, 0.1853, 0.3843], ["H", "2a", 0.2561, 0.7787, 0.5555], ["H", "2a", 0.2666, 0.8542, 0.7189], ["H", "2a", 0.3144, 0.4437, 0.6951], ["H", "2a", 0.3984, 0.9223, 0.6439], ["H", "2a", 0.4042, 0.6257, 0.8957], ["H", "2a", 0.4367, 0.4071, 0.1439], ["H", "2a", 0.4172, 0.4792, 0.5032], ["H", "2a", 0.4427, 0.1121, 0.3987], ["H", "2a", 0.4776, 0.8281, 0.3711], ["P", "2a", 0.267, 0.1491, 0.0705], ["O", "2a", 0.0385, 0.6125, 0.1337], ["O", "2a", 0.2003, 0.4202, 0.0722], ["O", "2a", 0.3339, 0.8781, 0.0708], ["O", "2a", 0.4761, 0.1843, 0.8676], ["N", "2a", 0.1522, 0.0556, 0.143], ["N", "2a", 0.4153, 0.2406, 0.1466]], "relaxed_in": "r²SCAN+rVV10", "starting_structure": "a measured one from the Crystallography Open Database"}, "ground_state": {"method": "r²SCAN+rVV10", "program": "our DFT code", "energy_above_hull_meV_per_atom": 173, "magnetic_order": "none"}, "notes_on_the_results": {"notes": ["What a shell has below the lowest energy that is counted, as in the 2s bands of N, O and F, is left out, so its count can be short. That limit may run through a band here, so the marks and centres of H 1s may depend on it.", "The remaining notes are on the crystal's structure and ground state.", "Its volume ends 8% smaller than in the measured structure from which it began. The calculation leaves out thermal and zero-point expansion."]}, "run_times": {"this_property": ["Our DFT code, r²SCAN+rVV10 single point with density of states (72 atoms, 45 k-points, 360-point k-mesh for the density of states): 3.6 min on 16 vCPUs (AMD EPYC)."]}}